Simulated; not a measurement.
{"formula": "TlHgCl3", "space_group": "Pnma", "property": "band gap", "method": {"name": "HSE06, without phonons or spin–orbit coupling, but for the values that name the coupling", "program": "dft", "known_error": "In our tests on 150 semiconductors to which it gave 1 to 4 eV, HSE06 missed the measured gap by 0.3 eV on average, and was up to about 1 eV too narrow in ionic ones."}, "notes": ["The change that spin–orbit coupling makes to the gap is from HSE06 made self-consistent with it.", "In our tests on five halides of Tl or Pb, HSE06's gap with the coupling was 0.4 to 1.0 eV narrower than the measured one.", "Coordinates of k are in the reciprocal axes of the conventional cell."], "values": {"band_gap_eV": 3.45, "gap_type": "direct", "valence_top_at": "zone-boundary point k = (0, 0, 0.5)", "conduction_bottom_at": "zone-boundary point k = (0, 0, 0.5)", "least_direct_gap_eV": 3.45, "band_gap_with_spin_orbit_eV": 3.42, "least_direct_gap_with_spin_orbit_eV": 3.42}, "measured": ["Measured: band gap 2.74 eV (single crystal, 292 K, optical absorption edge)."], "structure": {"cell": {"a": 8.911, "b": 4.275, "c": 14.072}, "sites": [["Tl", "4c", 0.0601, 0.25, 0.1704], ["Hg", "4c", 0.3268, 0.25, 0.95], ["Cl", "4c", 0.2201, 0.25, 0.7909], ["Cl", "4c", 0.3441, 0.25, 0.5134], ["Cl", "4c", 0.4594, 0.25, 0.1044]], "relaxed_in": "r²SCAN+rVV10", "starting_structure": "a calculated one from the Materials Project"}, "ground_state": {"method": "r²SCAN+rVV10", "program": "dft", "energy_above_hull_meV_per_atom": 0, "band_gap_eV": 2.76, "band_gap_with_spin_orbit_eV": 2.73, "magnetic_order": "none"}, "run_times": {"this_property": ["HSE06 single point with band energies (20 atoms, 24 k-points, bands at 7 k-points): 45 s on 32 vCPUs (AMD EPYC).", "HSE06 single point with band energies (20 atoms, 8 k-points, bands at 2 k-points): 35 s on 16 vCPUs (AMD EPYC).", "HSE06+SOC single point with band energies (20 atoms, 8 k-points, bands at 2 k-points): 2.5 min on 32 vCPUs (AMD EPYC).", "Together these used 1.9 vCPU-hours."]}}